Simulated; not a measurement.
{"formula": "Cs6CdS4", "space_group": "P6_3mc", "property": "effective masses", "method": {"name": "r²SCAN+rVV10 without spin–orbit coupling or phonons, as the bare bands' conductivity masses, averaged over each edge's carriers at 300 K", "program": "The DFT code and BoltzTraP2 26.3.1", "known_error": "We have no test on bands as narrow as its holes', whose masses depend strongly on the functional, and whose real carriers often hop as small polarons, while in our tests the electrons' masses of 12 semiconductors were 8% off HSE06's."}, "notes": ["A carrier's mass is the harmonic mean over directions.", "The distance to the next band is the least at one k-point, among the states within 0.1 eV of the edge.", "A density-of-states mass gives the effective density of states at 300 K, and can lie under the conductivity mass where a band isn't parabolic.", "The remaining notes are on the crystal's structure and ground state.", "The gap in r²SCAN+rVV10 is typically 20 to 30% too narrow, by our tests."], "structure": {"cell": {"a": 10.709, "c": 8.299}, "sites": [["Cs", "6c", 0.1465, 0.8535, 0], ["Cs", "6c", 0.4698, 0.5302, 0.3168], ["Cd", "2b", "1/3", "2/3", 0.7033], ["S", "2b", "1/3", "2/3", 0.0169], ["S", "6c", 0.1993, 0.8007, 0.6085]], "relaxed_in": "r²SCAN+rVV10", "starting_structure": "a calculated one from the Alexandria database"}, "values": {"electron_mass_mₑ": 0.47, "electron_masses_by_direction_mₑ": {"in the ab plane": 0.45, "along c": 0.5}, "electron_density_of_states_mass_mₑ": 0.44, "effective_density_of_conduction_states_at_300_K_per_cm3": 7.4e+18, "conduction_bottom_at": "Γ", "distance_to_the_next_conduction_band_eV": 0.76, "hole_mass_mₑ": 3.8, "hole_masses_by_direction_mₑ": {"in the ab plane": 4.0, "along c": 3.5}, "hole_density_of_states_mass_mₑ": 2.8, "effective_density_of_valence_states_at_300_K_per_cm3": 1.2e+20, "valence_top_at": "Γ", "distance_to_the_next_valence_band_eV": 0.0}, "ground_state": {"method": "r²SCAN+rVV10", "program": "dft", "energy_above_hull_meV_per_atom": 0, "magnetic_order": "none"}, "run_times": {"this_property": ["r²SCAN+rVV10 single point with band energies, 5 runs (22 atoms, 3×3×3 k-mesh): from 23 s (bands at 12 k-points) to 1.8 min (bands at 320 k-points) on 16 vCPUs, summing to 4.7 min.", "BoltzTraP2, band interpolation and Boltzmann transport (22 atoms, 13 bands, 92 irreducible k-points): 4 s on 4 vCPUs (AMD EPYC).", "Together these used 75 vCPU-minutes."]}}